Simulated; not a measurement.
{"formula": "In2Ge2O7", "space_group": "Fd-3m", "property": "relaxed structure and formation energy", "method": {"name": "r²SCAN", "program": "dft", "known_error": "On oxides and halides in our tests, it missed measured formation enthalpies by 0.07 eV per atom and volumes by 1% on average. Its competing phases and elements may have used one too. Put on one zero, their energies agreed within 0.13 meV per atom in nine of ten, but about one magnetic run in fifty ended in another state."}, "notes": ["A learned potential took the relaxation's first steps, and DFT finished it. No distortion of lower symmetry was looked for, except any that an order of spins or orbitals brings, so the crystal may be unstable against one.", "The hull is built from a list of measured and predicted phases of these elements, in the same method. Most of those were relaxed by a learned potential and then loosely by DFT, which in a few left the potential's cell as it was.", "A label such as O1 counts that element's sites, in the structure's order.", "The formation energy is relative to tetragonal In, diamond Ge and O₂ molecules.", "The gap of an oxide of Zn, Cd, In or tetravalent Sn in r²SCAN is often half the real one."], "values": {"formation_energy_eV_per_atom": -1.841, "energy_above_hull_meV_per_atom": 0, "cohesive_energy_eV_per_atom": 4.79, "band_gap_eV": 2.07, "gap_is_direct": false, "least_direct_gap_eV": 2.13, "density_g_per_cm3": 7.0, "volume_Å3_per_atom": 10.49, "magnetic_order": "none", "dimensions_of_bonding": 3, "is_polar": false, "nearest_neighbours_Å": {"Ge–O": 1.88, "In–O": 2.11}, "neighbours": {"In": "8 O (2 at 2.11 and 6 at 2.40 Å, the nearest two 180° apart)", "Ge": "6 O at 1.88 Å [GeO₆ octahedron, angles 84 to 96°]", "O1": "4 In at 2.11 Å", "O2": "2 Ge at 1.88 Å (132° apart) and 2 In at 2.40 Å"}, "shortest_distances_of_other_pairs_Å": {"In–In": 3.44, "In–Ge": 3.44, "Ge–Ge": 3.44}, "lowest_mixture_of_other_formulas": [{"formula": "GeO2", "space_group": "P4_2/mnm", "share_of_atoms": 0.545, "formation_energy_eV_per_atom": -1.818, "structure_is_from": "the Materials Project"}, {"formula": "In2O3", "space_group": "Ia-3", "share_of_atoms": 0.455, "formation_energy_eV_per_atom": -1.851, "structure_is_from": "the Materials Project"}], "energy_above_that_mixture_meV_per_atom": -8}, "measured": ["Measured on In2Ge2O7 (C2/m): band gap 4.43 eV.", "Measured on In2Ge2O7 (C2/m): volume 12.73 Å³/atom (300 K, diffraction).", "Measured on In2Ge2O7 (C2/m): volume 12.54 Å³/atom (diffraction)."], "structure": {"origin_choice": 2, "cell": {"a": 9.738}, "sites": [["In", "16c", 0, 0, 0], ["Ge", "16d", 0.5, 0.5, 0.5], ["O", "8a", 0.125, 0.125, 0.125], ["O", "48f", 0.4214, 0.125, 0.125]], "relaxed_in": "r²SCAN", "before_relaxation": {"source": "a calculated one from the Materials Project", "space_group": "Fd-3m", "origin_choice": 2, "cell": {"a": 9.741}, "sites": [["In", "16c", 0, 0, 0], ["Ge", "16d", 0.5, 0.5, 0.5], ["O", "8a", 0.125, 0.125, 0.125], ["O", "48f", 0.4212, 0.125, 0.125]]}}, "notes_on_the_results": {"notes": ["Through its 8 O, In shares edges with 6 In and 6 Ge. Through its 6 O, Ge shares edges with 6 In, and corners with 6 Ge (Ge–O–Ge 132°).", "Another structure of this formula, a measured one (COD 8100988) in space group C2/m, lies 4 meV per atom above the crystal, which counts as a tie, and its volume is about 24% larger.", "The relaxed crystal is itself among the listed phases, one from the Materials Project, and the Materials Project or the COD lists a sample in its space group.", "No moments survive from a start with parallel spins.", "The band gap is indirect, from X to Γ. The least direct gap lies at Γ."]}, "run_times": {"relaxation_and_ground_state": ["r²SCAN single point, 2 runs (22 atoms): 12 s (4×4×4 k-mesh, spin-polarised) and 17 s (6×6×6 k-mesh) on 4 vCPUs (Intel Xeon).", "r²SCAN relaxation (22 atoms, 4×4×4 k-mesh, 5 steps): 10 s on 4 vCPUs (Intel Xeon).", "r²SCAN single point with band energies, 2 runs (22 atoms, 4×4×4 k-mesh): 14 s (bands at 12 k-points) and 17 s (bands at 20 k-points) on 4 vCPUs (Intel Xeon).", "Together these used 4.7 vCPU-minutes."]}}